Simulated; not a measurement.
{"formula": "YTiSbO6", "space_group": "P312", "property": "refractive index and optical absorption", "method": {"name": "r²SCAN by independent particles, moved to HSE06's gap, without excitons, local fields, phonons or spin–orbit coupling", "program": "dft", "known_error": "In our tests on 54 crystals with direct gaps over 1.2 eV, it missed the refractive index measured below the gap by 3% on average, while Abbe numbers were about a quarter too high, and absorption near the edge was often only half the measured."}, "notes": ["If p, d or f levels of Sb form a band edge, spin–orbit coupling mixes them, which can brighten a weak or forbidden transition, though not one that parity forbids.", "The onsets share the error of HSE06's gap. In our tests on 35 oxides of early transition metals to which it gave over 4 eV, HSE06's gap was always wider than the measured one, mostly an edge of absorption, by 1.0 eV on average.", "The remaining notes are on the crystal's structure and ground state.", "In a wide-gap oxide of Ti, V, Nb, Ta, Mo or W, the gap in r²SCAN is typically 0 to 15% below the measured edge of absorption, by our tests."], "values": {"refractive_index_at_long_wavelengths": 2.0, "electronic_permittivity": 4.0, "refractive_index_at_589_nm": 2.05, "refractive_index_at_589_nm_by_polarisation": {"across c": 2.08, "along c": 1.98}, "birefringence_at_long_wavelengths": 0.096, "birefringence_at_589_nm": 0.104, "abbe_number": 31, "onset_of_direct_absorption_at_1_per_μm_eV": 4.86, "onset_above_band_gap_eV": 0.22, "onset_of_direct_absorption_at_10_per_μm_eV": 5.12, "direct_absorption_at_589_nm_per_μm": 0, "efficiency_of_an_ideal_solar_cell_0.5_μm_thick_by_direct_absorption_percent": 0.0}, "structure": {"cell": {"a": 5.17, "c": 4.86}, "sites": [["Y", "1a", 0, 0, 0], ["Ti", "1d", "1/3", "2/3", 0.5], ["Sb", "1f", "2/3", "1/3", 0.5], ["O", "6l", 0.002, 0.3625, 0.2784]], "relaxed_in": "r²SCAN", "starting_structure": "a calculated one, made by putting other elements into a structure from the Materials Project or the Crystallography Open Database and relaxing it with the learned potential PET-OMat"}, "ground_state": {"method": "r²SCAN", "program": "dft", "energy_above_hull_meV_per_atom": 20, "magnetic_order": "none"}, "notes_on_the_results": {"notes": ["Every transition is moved up by 1.24 eV, which makes the least direct gap 4.79 eV, as in HSE06. The band gap in HSE06 is 4.64 eV, and without phonons nothing is absorbed between the two.", "The transition across r²SCAN's least direct gap, at Γ, is weak: its Kane energy 2|p|²/m is 0.01 eV, as a mean over polarisations (0.00 across c and 0.04 along c). The first transition at that point whose mean Kane energy is 1 eV or more lies 0.72 eV higher.", "The polarisations' onsets lie close together: their spread, from where one reaches 1 per μm to where all do, is 0.01 eV.", "Up to 12 eV, the mean ε₂, smoothed by 0.1 eV, has peaks of 4.6 at 5.6 eV, 5.5 at 8.2 eV and 6.4 at 9.0 eV."]}, "run_times": {"this_property": ["HSE06 single point with band energies (9 atoms, 4×4×4 k-mesh, bands at 3 k-points): 24 s on 16 vCPUs (Intel Xeon).", "r²SCAN single point with independent-particle optics (9 atoms, 150 k-points, 73 bands, k·p interpolation between the k-points): 30 s on 4 vCPUs (AMD EPYC).", "r²SCAN single point with independent-particle optics (9 atoms, 150 k-points, 1 k-point for the optics, 26 empty bands): 11 s on 4 vCPUs (AMD EPYC).", "Together these used 9.1 vCPU-minutes."]}}